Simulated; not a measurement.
{"formula": "La2Rh3AuAs4", "space_group": "P-4m2", "property": "plasma frequency and Fermi velocity", "method": {"name": "r²SCAN", "program": "The DFT code and BoltzTraP2 26.3.1", "known_error": "In our tests on 28 metals, its plasma frequencies missed the measured ones by 13% in the median and were mostly too high, most of all in the magnets Fe and FeSn, at 1.7 and 2.6 times the measured."}, "notes": ["BoltzTraP2 interpolated the bands from 126 irreducible k-points. The sums over the Fermi surface are at 300 K, without spin–orbit coupling. The plasma frequency is Drude's, unscreened. All electrons are taken to have one mean free path λ, which isn't calculated. Correlations that make electrons heavier are left out."], "values": {"plasma_frequency_eV": 3.6, "rms_fermi_velocity_1e5_m_per_s": 4.39, "resistivity_times_mean_free_path_1e-16_ohm_m2": 17.8, "lowest_plasma_frequency_eV": 2.56, "highest_plasma_frequency_eV": 4.02, "resistivity_times_mean_free_path_along_best_axis_1e-16_ohm_m2": 14.5, "resistivity_times_mean_free_path_along_worst_axis_1e-16_ohm_m2": 33.2}, "structure": {"cell": {"a": 4.405, "c": 9.925}, "sites": [["La", "2g", 0, 0.5, 0.256], ["Rh", "1a", 0, 0, 0], ["Rh", "2g", 0, 0.5, 0.6114], ["Au", "1b", 0.5, 0.5, 0], ["As", "1c", 0.5, 0.5, 0.5], ["As", "1d", 0, 0, 0.5], ["As", "2g", 0, 0.5, 0.8575]], "relaxed_in": "r²SCAN", "starting_structure": "a calculated one from the Alexandria database"}, "ground_state": {"method": "r²SCAN", "program": "dft", "energy_above_hull_meV_per_atom": 50, "magnetic_order": "none"}, "notes_on_the_results": {"notes": ["The plasma frequency is 4.02 eV in the ab plane and 2.56 along c, with a root mean square of 3.60. On their own k-mesh, these sums have 0.50 states per eV and atom at the Fermi level.", "The resistivity times λ is 14.5 × 10⁻¹⁶ Ω m² in the ab plane and 33.2 along c, with a harmonic mean of 17.8."]}, "run_times": {"this_property": ["r²SCAN single point with band energies (10 atoms, 256 k-points, bands at 50 k-points): 40 s on 4 vCPUs (AMD EPYC).", "r²SCAN single point with band energies, 2 runs (10 atoms, 256 k-points): 15 s (bands at 126 k-points) and 38 s (bands at 320 k-points) on 16 vCPUs (AMD EPYC).", "BoltzTraP2, band interpolation and Boltzmann transport, 2 runs (10 atoms, 5 bands): 3 s (126 irreducible k-points) and 4 s (50 irreducible k-points) on 4 vCPUs (AMD EPYC).", "Together these used 17 vCPU-minutes."]}}